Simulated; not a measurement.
{"formula": "Sr4PtIn", "space_group": "C2/c", "property": "Bader charges", "method": {"name": "r²SCAN, with Bader's analysis of the density", "program": "our DFT code", "known_error": "In our tests on over 100 crystals, our DFT code's and VASP's mean charges of an element differed by 0.01 e in the median, and by about 0.3 e at most, in perchlorates, where our DFT code's match a calculation with all the electrons."}, "notes": ["Sites are numbered by element in the order of the structure's list, and are given only where an element's atoms differ by 0.05 e or more.", "A Bader charge is not an oxidation state: in a salt it's usually smaller, and in an alloy it also counts how the atoms share the space.", "Our own script averages the atoms' charges, and gives any maximum of the density on a bond between two like atoms of a non-metal or metalloid to those atoms.", "Electrons between the atoms, as in an electride, count as an atom's unless the density has a maximum there.", "The values leave out spin–orbit coupling."], "structure": {"cell": {"a": 9.284, "b": 14.068, "c": 7.102, "beta": 105.44}, "sites": [["Sr", "8f", 0.1066, 0.1641, 0.035], ["Sr", "8f", 0.2088, 0.4255, 0.4179], ["Pt", "4e", 0, 0.0022, 0.25], ["In", "4e", 0, 0.6363, 0.25]], "relaxed_in": "r²SCAN", "starting_structure": "a calculated one from the Alexandria database"}, "values": {"mean_charges_e": {"Sr": 1.17, "Pt": -2.04, "In": -2.62}, "charges_of_unlike_sites_e": {"Sr1": 1.14, "Sr2": 1.2}, "mean_basin_volumes_Å3": {"Sr": 26.3, "Pt": 42.3, "In": 75.9}}, "ground_state": {"method": "r²SCAN", "program": "our DFT code", "energy_above_hull_meV_per_atom": 70, "magnetic_order": "none"}, "run_times": {"this_property": ["Our DFT code, r²SCAN single point with Bader charges (12 atoms, 216 k-points): 40 s on 16 vCPUs (Intel Xeon)."]}}